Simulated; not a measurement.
{"formula": "WMo", "space_group": "P4/nmm", "property": "surface energy and work function", "of": {"face": "(0 0 1)", "termination": "half a plane of Mo, with WMo at 1.58 Å beneath it as cut"}, "method": {"name": "r²SCAN on a slab", "program": "dft", "known_error": "In our r²SCAN tests, work functions were 0.2 eV too low on average and up to 0.7 (37 faces of 16 crystals), and five elements' mean surface energies within 21% of measurement; compounds' are untested."}, "notes": ["The surface stress is rough: in our test on one face of a metal, it went from 0.8 to 1.9 N/m with the mesh and the thickness.", "The cut leaves half of one plane on each side, and a face that ends in a whole plane can have very different values.", "The cut breaks 40.1 Mo–Mo (2.74 to 3.16 Å) and 40.1 W–Mo (2.73 to 3.16 Å) bonds per nm², for the two new faces together.", "The slab is bare and stoichiometric. A learned potential (PET-OMat) chose its cut and starting positions, from which r²SCAN relaxed it. A reconstruction may have been missed, and no other thickness was tried.", "The values leave out spin–orbit coupling."], "structure": {"origin_choice": 2, "cell": {"a": 4.469, "c": 6.321}, "sites": [["W", "2a", 0.75, 0.25, 0], ["W", "2c", 0.25, 0.25, 0.2512], ["Mo", "2b", 0.75, 0.25, 0.5], ["Mo", "2c", 0.25, 0.25, 0.7499]], "relaxed_in": "r²SCAN", "starting_structure": "a calculated one from the Alexandria database", "slab": {"atoms": 16, "thickness_A": 12.6, "surface_cell": {"a": 4.47, "b": 4.47, "gamma": 90.0}}}, "values": {"surface_energy_J_per_m2": 3.5, "work_function_eV": 2.94, "tensile_surface_stress_averaged_over_directions_N_per_m": 4.6, "outer_atoms_move_out_from_slab_middle_A": {"Mo": -0.27}}, "ground_state": {"method": "r²SCAN", "program": "dft", "energy_above_hull_meV_per_atom": 7, "magnetic_order": "none"}, "notes_on_the_results": {"notes": ["Another cut of this face gives 3.78 J/m², as the mean of its two sides.", "The remaining notes are on the crystal's structure and ground state.", "The crystal lies 7 meV per atom above another structure of this formula, one from OQMD in space group Pm-3m."]}, "run_times": {"this_property": ["The learned potential PET-OMat, first guess at the structure, which DFT may not use (8 atoms): 8 s on 4 vCPUs (AMD EPYC).", "The learned potential PET-OMat, screening and relaxations of candidate slabs, 4 runs (at most 112 atoms): from 25 s (1 face) to 2.0 min (13 faces) on 16 vCPUs (AMD EPYC), summing to 3.4 min.", "r²SCAN relaxation in a fixed cell, 5 runs (cell with vacuum): from 14 s (16 atoms, 81 k-points, 6 steps) to 35 s (24 atoms, 45 k-points, 6 steps) on 16 vCPUs (AMD EPYC), summing to 2.1 min.", "r²SCAN single point, 4 runs (cell with vacuum): from 14 s (16 atoms, 169 k-points) to 34 s (24 atoms, 91 k-points) on 16 vCPUs (AMD EPYC), summing to 1.8 min.", "r²SCAN single point, 4 runs: from 25 s (8 atoms, 1,859 k-points) to 67 s (8 atoms, 1,638 k-points) on 4 vCPUs (Intel Xeon), summing to 3.3 min.", "Together these used 2.2 vCPU-hours.", "These runs were for 5 cuts of its faces together."]}}